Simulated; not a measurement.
{"formula": "ZrPoO", "space_group": "P4/nmm", "property": "orbital make-up of the electronic states", "method": {"name": "r²SCAN+rVV10, with Löwdin's projections of the states", "program": "our DFT code", "known_error": "In our tests on 61 crystals, our DFT code and VASP agreed within 0.05 eV on a centre and 1 point on a share nine times in ten, but another choice of orbitals often changes a share by 10 to 60% of itself, and typically moves a centre by 0.1 eV, or by 0.3 for an early metal's d and 0.7 for a metal's p."}, "notes": ["Our DFT code projects the states on free atoms' orbitals, made orthogonal by Löwdin's method, and our own script averages over energy, so counts and shares are approximate.", "A shell's centre is the mean energy of the middle 80% of its filled states, over all its element's atoms, and its marks are the means around their 10% and 90% points. Its count includes its share of the bonds, so a formally empty shell has one too.", "What a shell has below the lowest energy that is counted, as in the 2s bands of N, O and F, is left out, so its count can be short.", "Energies are from the valence-band top, and states are counted down to −12 eV. A shell may have gaps between its marks, so its centre is a mean and needn't be a level. Weight in a distant band can pull a mark far out, and the centre too.", "The shares of the highest filled and the lowest empty state are means over any states that are degenerate with them. Those within 0.3 eV can differ, since a flatter band nearby can outweigh that state.", "The rest of the states lies in shells that aren't named, such as most elements' outer s, or in no orbital, as between the atoms. Most metals' empty p shells aren't projected on, so their neighbours' counts and shares take in part of that weight.", "These states are calculated without spin–orbit coupling, which would split Po 6p, and could mix or swap the make-up of the band edges.", "The remaining notes are on the crystal's structure and ground state.", "Nearly all the compounds of Po from which the hull is built are copies of like elements' compounds, so a missing competing phase is likelier than usual.", "Without spin–orbit coupling, the gap in r²SCAN+rVV10 of a compound of Pb, Bi or Po can be far wider than the real one, as it is in PbTe and Bi₂Te₃.", "With spin–orbit coupling a gap in r²SCAN+rVV10 is usually too narrow, so it needn't be nearer the real one than the gap without."], "structure": {"origin_choice": 2, "cell": {"a": 3.694, "c": 9.264}, "sites": [["Zr", "2c", 0.25, 0.25, 0.1263], ["Po", "2c", 0.25, 0.25, 0.6821], ["O", "2a", 0.75, 0.25, 0]], "relaxed_in": "r²SCAN+rVV10", "starting_structure": "a guess, made by putting other elements into another crystal's structure, with its cell estimated from like compounds, by learned potentials and a fit to DFT's volumes"}, "values": {"filled_shells": {"Zr 4d": {"electrons_per_atom": 2.1, "centre_eV": -4.26, "lower_mark_eV": -7.4, "upper_mark_eV": -0.7}, "Po 6p": {"electrons_per_atom": 4.4, "centre_eV": -2.52, "lower_mark_eV": -4.3, "upper_mark_eV": -0.8}, "O 2p": {"electrons_per_atom": 4.9, "centre_eV": -6.15, "lower_mark_eV": -7.5, "upper_mark_eV": -4.0}}, "shares_within_0.3_eV_of_the_valence_band_top_percent": {"Po 6p": 58, "Zr 4d": 31, "O 2p": 8, "the rest": 2}, "shares_within_0.3_eV_of_the_conduction_band_bottom_percent": {"Zr 4d": 88, "O 2p": 3, "Po 6p": 2, "the rest": 7}, "shares_of_the_highest_filled_state_percent": {"Po 6p": 56, "Zr 4d": 31, "O 2p": 10, "the rest": 2}, "shares_of_the_lowest_empty_state_percent": {"Zr 4d": 91, "O 2p": 2, "Po 6p": 1, "the rest": 6}}, "ground_state": {"method": "r²SCAN+rVV10", "program": "our DFT code", "energy_above_hull_meV_per_atom": 24, "magnetic_order": "none"}, "notes_on_the_results": {"notes": ["The remaining notes are on the crystal's structure and ground state.", "Spin–orbit coupling takes the ground state's density of states at the Fermi level from 0.00 to 0.16 per eV per atom."]}, "run_times": {"this_property": ["Our DFT code, r²SCAN+rVV10 single point with density of states (6 atoms, 256 k-points, 1,350-point k-mesh for the density of states): 11 s on 16 vCPUs (Intel Xeon)."]}}